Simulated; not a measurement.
{"material": "amorphous SiO₂/largely crystalline HfO₂ with an oxide layer of Mo, at 10.9×10¹⁴ cations/cm²", "family": "thinner and thicker dipole layers between amorphous silica and largely crystalline hafnia", "design": {"dopant": "Mo", "codopant": null, "share": 50, "cations": 12}, "added_cations_1e14_per_cm2": {"Mo": 10.88}, "method": "Learned potentials made this structure. NEP89 quenched the two films, and PET-MAD relaxed them, and then, with every mass set to 25 u, melted the middle of the stack at 5000 K, held it at 3200 K for 4.5 ps, cooled it to 1400 K in 9 ps and then to 100 K, and relaxed it. r²SCAN at 500 eV (PAW, Γ point, dipole correction) then relaxed it for up to 12 steps, towards 0.12 eV/Å. Atoms tagged 0 stayed where the potentials put them, and those tagged 2 moved as one body. The undoped stacks' and crystalline oxides' values were calculated beforehand in the DFT code, with the same PAW files. A threshold shift is the vacuum step of a blank, which is the same stack with a layer of HfO₂, less this stack's. The blank's layer has as many cations as this one. What HSE06 adds to the blank is taken from a blank with eight. No cell was tested for whether bonds still join the silica to the hafnia.", "check_against_measurements": "At this dose the method failed its check. With La, Al and Y, mean shifts from the blank were 0.37 V off, where predicting no shift gives 0.29, though the three came out in the measured order. From the stack with no layer, which wasn't the check's zero, they were 0.20 V off. The measured values were interpolated or scaled from other doses, and the other elements and quantities are unchecked at this one. No measured shift was compared for Mo.", "limits": "There is no silicon channel, gate metal or fixed charge, and the layer was put at the interface by hand. The potentials have no explicit long-range electrostatics. PET-MAD's energies favour large dipoles more than r²SCAN's do, so it probably exaggerates differences between layers. The slab's free faces can set its gap. The melt's height is fixed by an assumed volume for each oxide, which the added thickness mostly repeats.", "note": "This is one small glass. Its step scatters from glass to glass by 0.6 to 1.2 V, depending on the layer, so only the mean of many is a prediction. A state's shares are as the DFT code divides it among the atoms, and another division would give other shares.", "zero_of_the_shifts": "The blank only adds HfO₂ to HfO₂, which should shift nothing, yet its vacuum step lies 0.41 ± 0.05 V from that of the stack with no layer, for an unknown cause. So the zero of these shifts is unsure by about that much, and those from the blank were mostly more negative than the measured ones.", "threshold_shift_of_all_cells_V": {"mean": -0.455, "standard_error": 0.092, "cells": 126, "mean_from_the_stack_with_no_layer": -0.041}, "r2SCAN": {"vacuum_step_hafnia_less_silica_eV": -3.636, "slab_gap_eV": 0.217, "highest_filled_state_shares": {"O": 0.95, "Si": 0.05, "Hf": 0.0, "Mo": 0.0}, "lowest_empty_state_shares": {"O": 0.39, "Si": 0.0, "Hf": 0.03, "Mo": 0.58}, "threshold_shift_V": 2.399, "largest_force_left_eV_per_angstrom": 1.266, "dopants": {"Mo": {"effective_coordination_number": 3.72, "oxygen_bond_angstrom": 1.777, "share_of_its_oxygens_on_Si": 0.07, "share_of_its_oxygens_on_Hf": 0.44}}, "Si_O_Si_bridges": 47, "oxygens_on_one_Si": 3, "O_O_bonds": 0}, "structure_from_the_learned_potentials": {"cell_angstrom": [10.5, 10.5, 33.0], "elements": "O Si O O Si Si O O O O O Si O Si O Si O O Si O O O O Si Si O Si O Si O Si O O O Si Si O O Si O O O Si O Si O Si Si Si O O O Si Si O O O Si O O O O O O O Si O O O O O O O O O Hf Hf O O O O O O O O Hf O O O O O O O Hf O O O O O O Hf Hf O O O O Hf O Hf Hf O O O Hf Hf O O O O Hf O O O Hf O Hf O O O Hf Hf Hf O Hf O Hf O Hf Hf Hf Hf O O Hf O Mo O O O O O O O O O O O O O O O O O O O Mo O O O O Mo O O O O Mo O Mo O Mo Mo Mo Mo Mo Mo O O O Mo O O O", "tags": "100000110010011000101101101111001010101110010001001100001110001000001010212211122222122112221212211112211111122111121221112122222222221111221111111111111111111111111111111111111111111111111111", "positions_angstrom": [[8.379, 9.515, 9.632], [5.124, 1.172, 6.232], [5.323, 3.706, 8.57], [8.865, 1.651, 5.935], [7.66, 2.62, 6.454], [10.136, 1.412, 6.905], [7.455, 1.735, 12.462], [3.686, 0.449, 10.327], [8.237, 4.099, 6.201], [4.528, 6.225, 8.576], [10.37, 8.995, 11.953], [8.641, 9.618, 8.062], [7.549, 8.554, 5.21], [3.313, 1.052, 11.783], [2.869, 2.594, 11.66], [0.167, 6.698, 8.596], [8.772, 8.165, 7.36], [3.753, 8.69, 9.037], [2.797, 9.935, 9.424], [9.89, 0.076, 7.783], [9.339, 3.567, 12.707], [4.791, 1.08, 12.523], [0.75, 8.021, 7.8], [9.709, 7.598, 11.526], [0.675, 10.409, 11.409], [2.434, 0.303, 8.096], [7.255, 8.803, 10.586], [8.085, 7.772, 11.493], [2.229, 3.87, 10.963], [3.292, 4.456, 9.941], [5.025, 7.752, 8.62], [9.002, 6.321, 5.391], [6.1, 1.817, 10.29], [10.246, 2.674, 7.933], [8.982, 2.124, 11.977], [6.013, 2.256, 8.767], [0.599, 1.061, 10.09], [3.163, 4.462, 7.172], [10.416, 2.433, 9.602], [0.3, 4.846, 14.474], [6.532, 9.95, 11.443], [3.552, 1.296, 5.852], [1.809, 5.321, 6.87], [2.029, 0.27, 12.373], [9.44, 5.14, 6.42], [1.423, 5.681, 8.423], [2.34, 0.419, 6.486], [9.576, 5.002, 13.408], [8.935, 7.883, 5.751], [7.305, 10.165, 7.337], [1.56, 9.406, 10.286], [8.214, 5.186, 14.352], [4.047, 4.688, 8.564], [1.264, 8.144, 6.25], [5.156, 1.198, 7.87], [0.493, 4.634, 6.15], [6.201, 7.968, 9.702], [6.2, 1.014, 11.697], [8.983, 2.505, 10.38], [9.471, 5.82, 7.897], [0.996, 1.225, 6.08], [10.416, 8.448, 5.347], [9.873, 6.319, 12.547], [2.024, 6.709, 6.004], [6.22, 2.295, 5.742], [6.49, 9.203, 6.289], [7.465, 2.416, 8.058], [5.609, 8.139, 7.144], [10.249, 7.055, 10.088], [2.268, 9.375, 5.963], [0.829, 3.644, 10.202], [5.518, 10.246, 5.554], [4.336, 5.094, 27.74], [0.147, 5.014, 24.12], [6.82, 10.343, 25.972], [8.295, 3.343, 27.359], [6.646, 4.911, 22.195], [0.336, 8.201, 24.076], [8.182, 7.621, 22.095], [1.57, 3.34, 25.973], [4.338, 8.592, 27.737], [6.817, 3.344, 25.977], [9.543, 3.352, 25.772], [4.338, 1.593, 27.737], [10.402, 3.364, 22.005], [5.705, 5.094, 26.267], [4.296, 10.345, 25.78], [5.34, 8.594, 24.106], [8.298, 5.473, 20.82], [1.57, 6.84, 25.976], [1.896, 1.588, 27.787], [9.59, 1.595, 27.725], [5.324, 3.339, 22.225], [0.457, 5.09, 26.259], [4.817, 0.376, 21.873], [7.15, 8.594, 27.788], [1.895, 5.088, 27.789], [0.219, 1.925, 24.143], [8.097, 1.529, 24.012], [5.43, 1.55, 24.129], [1.297, 8.404, 22.365], [0.46, 8.589, 26.256], [4.292, 6.845, 25.781], [5.491, 5.16, 24.037], [8.286, 8.692, 24.288], [2.889, 1.469, 23.87], [3.47, 0.257, 20.27], [1.119, 9.684, 15.08], [4.16, 6.895, 23.65], [0.46, 1.589, 26.256], [7.151, 1.592, 27.787], [7.575, 10.302, 22.327], [1.261, 4.607, 20.36], [9.28, 6.827, 23.721], [3.996, 3.33, 23.72], [1.896, 8.591, 27.787], [3.116, 8.581, 16.539], [6.819, 6.843, 25.977], [1.573, 10.341, 25.97], [1.363, 1.582, 22.561], [4.657, 10.385, 18.535], [2.228, 10.259, 21.932], [9.589, 5.095, 27.733], [9.211, 3.346, 23.69], [9.59, 8.592, 27.728], [8.296, 6.841, 27.36], [4.29, 3.348, 25.782], [9.543, 6.844, 25.771], [7.148, 5.093, 27.79], [3.041, 3.339, 27.366], [8.297, 10.342, 27.357], [5.708, 1.592, 26.265], [9.546, 10.344, 25.771], [3.043, 10.339, 27.363], [10.265, 10.314, 22.733], [6.508, 1.585, 22.379], [0.032, 8.443, 20.555], [1.473, 5.075, 22.499], [3.042, 6.839, 27.366], [5.708, 8.594, 26.265], [4.054, 10.22, 23.671], [5.268, 6.554, 21.804], [2.523, 3.288, 22.238], [9.729, 4.175, 20.189], [3.807, 4.99, 20.279], [9.024, 7.402, 20.522], [2.881, 8.569, 23.73], [2.592, 6.796, 22.013], [8.022, 8.124, 19.386], [2.724, 3.661, 18.128], [9.696, 0.611, 20.02], [8.42, 9.824, 15.515], [0.026, 6.525, 22.106], [1.728, 1.725, 20.405], [8.45, 2.262, 15.368], [6.601, 1.609, 20.193], [5.334, 6.947, 19.015], [8.097, 5.152, 23.643], [2.954, 5.136, 23.906], [5.44, 2.44, 17.542], [8.385, 3.235, 18.974], [7.827, 3.163, 22.082], [6.148, 4.257, 19.891], [10.013, 0.935, 12.288], [1.244, 5.678, 17.023], [1.831, 9.674, 16.596], [1.899, 10.361, 18.772], [7.159, 4.303, 16.932], [5.587, 0.091, 15.853], [10.005, 6.087, 19.17], [7.385, 3.828, 15.297], [2.491, 6.961, 19.171], [5.869, 3.502, 14.667], [0.214, 2.842, 18.735], [2.078, 4.935, 12.202], [4.665, 0.834, 17.037], [0.567, 8.345, 17.472], [0.981, 6.784, 18.241], [2.798, 3.341, 14.631], [8.743, 0.715, 16.375], [6.64, 2.883, 19.001], [2.136, 4.788, 14.063], [0.444, 1.108, 19.011], [4.213, 6.969, 20.241], [2.841, 3.573, 19.794], [4.057, 2.196, 19.922], [2.923, 0.84, 16.507], [7.619, 0.851, 17.663], [8.75, 10.276, 23.672], [3.901, 8.7, 20.514], [10.454, 0.559, 17.184], [3.023, 6.072, 14.708]]}, "structure_after_r2SCAN": {"cell_angstrom": [10.5, 10.5, 33.0], "elements": "O Si O O Si Si O O O O O Si O Si O Si O O Si O O O O Si Si O Si O Si O Si O O O Si Si O O Si O O O Si O Si O Si Si Si O O O Si Si O O O Si O O O O O O O Si O O O O O O O O O Hf Hf O O O O O O O O Hf O O O O O O O Hf O O O O O O Hf Hf O O O O Hf O Hf Hf O O O Hf Hf O O O O Hf O O O Hf O Hf O O O Hf Hf Hf O Hf O Hf O Hf Hf Hf Hf O O Hf O Mo O O O O O O O O O O O O O O O O O O O Mo O O O O Mo O O O O Mo O Mo O Mo Mo Mo Mo Mo Mo O O O Mo O O O", "tags": "100000110010011000101101101111001010101110010001001100001110001000001010212211122222122112221212211112211111122111121221112122222222221111221111111111111111111111111111111111111111111111111111", "positions_angstrom": [[8.365, 9.52, 9.643], [5.124, 1.172, 6.232], [5.323, 3.706, 8.57], [8.865, 1.651, 5.935], [7.66, 2.62, 6.454], [10.136, 1.412, 6.905], [7.416, 1.659, 12.445], [3.642, 0.499, 10.324], [8.237, 4.099, 6.201], [4.528, 6.225, 8.576], [10.343, 9.043, 11.954], [8.641, 9.618, 8.062], [7.549, 8.554, 5.21], [3.281, 1.092, 11.778], [2.821, 2.641, 11.746], [0.167, 6.698, 8.596], [8.772, 8.165, 7.36], [3.753, 8.69, 9.037], [2.796, 9.937, 9.412], [9.89, 0.076, 7.783], [8.991, 3.598, 12.925], [4.754, 1.081, 12.524], [0.75, 8.021, 7.8], [9.702, 7.644, 11.497], [0.665, 10.441, 11.395], [2.434, 0.303, 8.096], [7.238, 8.795, 10.576], [8.079, 7.783, 11.51], [2.228, 3.893, 10.958], [3.311, 4.413, 9.941], [5.025, 7.752, 8.62], [9.002, 6.321, 5.391], [6.083, 1.8, 10.29], [10.246, 2.674, 7.933], [8.921, 2.125, 12.006], [6.013, 2.256, 8.767], [0.523, 1.07, 10.1], [3.163, 4.462, 7.172], [10.387, 2.462, 9.604], [0.349, 4.727, 14.35], [6.472, 9.913, 11.442], [3.552, 1.296, 5.852], [1.809, 5.321, 6.87], [2.002, 0.312, 12.389], [9.44, 5.14, 6.42], [1.423, 5.681, 8.423], [2.34, 0.419, 6.486], [9.558, 5.079, 13.42], [8.935, 7.883, 5.751], [7.305, 10.165, 7.337], [1.566, 9.44, 10.308], [8.317, 5.41, 14.503], [4.047, 4.688, 8.564], [1.264, 8.144, 6.25], [5.156, 1.198, 7.87], [0.493, 4.634, 6.15], [6.198, 7.937, 9.712], [6.149, 0.977, 11.673], [8.983, 2.613, 10.454], [9.471, 5.82, 7.897], [0.996, 1.225, 6.08], [10.416, 8.448, 5.347], [9.904, 6.34, 12.52], [2.024, 6.709, 6.004], [6.22, 2.295, 5.742], [6.49, 9.203, 6.289], [7.465, 2.416, 8.058], [5.609, 8.139, 7.144], [10.241, 7.078, 10.085], [2.268, 9.375, 5.963], [0.818, 3.651, 10.233], [5.518, 10.246, 5.554], [4.304, 5.131, 27.478], [0.128, 5.054, 23.864], [6.788, 10.38, 25.71], [8.263, 3.381, 27.097], [6.67, 4.936, 21.905], [0.335, 8.217, 23.81], [8.209, 7.681, 21.807], [1.538, 3.377, 25.711], [4.306, 8.629, 27.474], [6.785, 3.382, 25.715], [9.51, 3.389, 25.51], [4.306, 1.63, 27.475], [10.406, 3.436, 21.745], [5.673, 5.131, 26.005], [4.263, 10.382, 25.518], [5.327, 8.63, 23.848], [8.338, 5.496, 20.557], [1.538, 6.877, 25.714], [1.864, 1.625, 27.525], [9.558, 1.633, 27.463], [5.328, 3.378, 21.935], [0.424, 5.128, 25.996], [4.831, 0.386, 21.614], [7.118, 8.632, 27.526], [1.863, 5.125, 27.526], [0.207, 1.972, 23.868], [8.093, 1.529, 23.771], [5.424, 1.596, 23.854], [1.31, 8.452, 22.113], [0.428, 8.626, 25.994], [4.259, 6.883, 25.519], [5.475, 5.175, 23.769], [8.271, 8.74, 24.027], [2.879, 1.511, 23.617], [3.491, 0.284, 19.995], [1.086, 9.741, 14.833], [4.156, 6.931, 23.386], [0.428, 1.627, 25.994], [7.118, 1.63, 27.525], [7.61, 10.343, 22.003], [1.324, 4.656, 20.104], [9.271, 6.871, 23.447], [4.012, 3.375, 23.451], [1.864, 8.629, 27.525], [3.215, 8.812, 16.213], [6.787, 6.88, 25.715], [1.54, 10.378, 25.708], [1.367, 1.621, 22.295], [4.619, 10.456, 18.252], [2.25, 10.302, 21.699], [9.556, 5.133, 27.471], [9.207, 3.38, 23.427], [9.558, 8.629, 27.466], [8.264, 6.879, 27.098], [4.258, 3.386, 25.52], [9.511, 6.882, 25.509], [7.116, 5.13, 27.528], [3.009, 3.376, 27.104], [8.264, 10.379, 27.095], [5.675, 1.63, 26.003], [9.514, 10.381, 25.509], [3.01, 10.377, 27.101], [10.296, 10.33, 22.483], [6.499, 1.608, 22.089], [0.079, 8.472, 20.272], [1.479, 5.121, 22.259], [3.01, 6.876, 27.104], [5.676, 8.631, 26.003], [4.032, 10.263, 23.402], [5.31, 6.606, 21.556], [2.536, 3.34, 22.001], [9.795, 4.232, 19.908], [3.856, 5.063, 20.057], [9.069, 7.432, 20.247], [2.873, 8.603, 23.485], [2.614, 6.836, 21.769], [8.082, 8.142, 19.097], [2.818, 3.723, 17.913], [9.762, 0.763, 19.879], [8.294, 9.605, 15.502], [0.037, 6.561, 21.842], [1.772, 1.792, 20.166], [8.52, 1.961, 15.007], [6.601, 1.672, 19.906], [5.403, 7.018, 18.774], [8.091, 5.207, 23.358], [2.944, 5.18, 23.671], [5.318, 2.503, 17.33], [8.475, 3.212, 18.823], [7.815, 3.18, 21.869], [6.208, 4.276, 19.527], [10.02, 1.02, 12.343], [1.322, 5.666, 16.781], [1.829, 9.766, 16.328], [1.899, 10.412, 18.568], [7.371, 3.804, 16.646], [5.516, 0.243, 15.571], [10.055, 6.12, 18.905], [7.628, 3.689, 14.912], [2.571, 6.98, 18.896], [6.102, 3.518, 14.28], [0.317, 2.889, 18.437], [2.082, 5.045, 12.122], [4.57, 0.939, 16.764], [0.677, 8.341, 17.199], [1.055, 6.788, 17.986], [3.217, 4.024, 14.711], [8.68, 0.577, 16.184], [6.719, 2.893, 18.65], [2.171, 5.152, 13.971], [0.456, 1.161, 18.76], [4.27, 7.008, 19.986], [2.913, 3.617, 19.574], [4.085, 2.229, 19.72], [2.802, 1.009, 16.285], [7.558, 0.944, 17.448], [8.745, 10.308, 23.372], [3.904, 8.73, 20.269], [10.402, 0.491, 17.025], [2.629, 6.723, 14.452]]}, "run_times": ["melt and quench of 2 cells with the learned potential PET-MAD, 64 runs (192 atoms): 2,609 to 7,186 s each on 4 vCPUs (AMD EPYC, Intel Xeon).", "r²SCAN relaxation, 127 runs (192 atoms): 134 to 1,825 s each on 16 vCPUs (AMD EPYC, Intel Xeon).", "HSE06 single point, 4 runs (192 atoms): 673 to 874 s each on 16 vCPUs (AMD EPYC)."]}